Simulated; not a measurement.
{"step": "Al(CH3CH(CH2)CH3)F2* → Al(CH3CH(CH2)CH3)F* + F*", "abbreviations": {"CH3CH(CH2)CH3": "isobutyl, C4H9"}, "face": "RhAl(110)", "about": "Part of a network of reactions for the thermal atomic layer deposition of RhAl on itself. The slab was cut from the crystal at rev-vdW-DF2's lattice (a = 2.990 Å), and is 6.4 Å thick, with its lowest 50% of atoms held and Al and Rh outermost. In rev-vdW-DF2 it had the lowest surface energy of 8 endings of 5 low-index faces that aren't polar, each in its smallest cell, at chemical potentials midway between those of the film's equilibria with its two neighbouring solids. In rev-vdW-DF2's tests of this slab with Cl, CO and an adatom, a finer k-mesh than the energies' moved an energy of adsorption by up to 0.04 eV (2.3%), a wider cell (where the site was the same) by 0.009 eV (0.5%), and more held layers by 0.06 eV (3.7%), where the percentages are of those energies' mean size.", "method": "Plane-wave PAW DFT in our DFT code. rev-vdW-DF2 made the structures and vibrations, from starts that learned potentials proposed, and r²SCAN+rVV10, optB88-vdW and RPBE are single points on those structures. optB88-vdW is close kin to rev-vdW-DF2, so their agreement shows little, and RPBE has no dispersion, so it binds large fragments too weakly. A star marks what is adsorbed. Each fragment is alone in its cell on a clean face, where a film that grows is crowded and rough. Energies are electronic, with no zero-point energy unless they say so. The slab is Al32Rh32, with its lowest 32 atoms held, in a cell of 1.01 nm² by 25 Å, with a dipole correction. Its k-mesh is 2×2 shifted for structures and 3×3 for energies, which are extrapolated from a Gaussian smearing of 0.2 eV. Each energy had a search for lower electronic states. rev-vdW-DF2's also tested for a magnet, and the other methods have spin only where it found one. Wavenumbers are with the slab held still, so by the reduced mass the stretch of a bond to one of its atoms is too low, by up to about half where that atom is much the lighter. Reactants and products are each at their lowest found, and apart, from runs that aren't among those timed here. Free molecules and solids were relaxed in rev-vdW-DF2 too, in cells and meshes of their own, and each method has one cutoff for them and the slab. Atoms count as bonded within 1.22 times the sum of their covalent radii plus 0.1 Å, and hollows of different stacking aren't told apart.", "search": "The learned potential PET-MAD began 18 scans and 40 guesses with the bonds half made, and refined the lowest, which it also tried at 24 other places. Another learned potential climbed from 32 copies of the lowest tops. DFT tried 3 of the lowest paths, and a lower one may exist. Moves between sites and conformers are taken to be faster than the step. One calculator jumped between all these structures, which is the likely cause of any warning on its trajectory's energy.", "known_errors": ["Against 15 barriers of small molecules on Ru, Rh, Ir and NiAl, derived from measurements (three are those of functionals that match molecular beams, one of them RPBE), the mean absolute error was 0.41 eV (46% of the mean size) in rev-vdW-DF2, 0.50 (55%) in r²SCAN+rVV10, 0.35 (39%) in optB88-vdW and 0.16 (18%) in RPBE. On average rev-vdW-DF2 put the 7 from the gas 0.56 eV (77%) too low, the 5 splittings on the surface 0.29 eV (31%) too low and the 3 recombinations 0.28 eV (22%) too high. In rev-vdW-DF2, 29 differences between them of over 0.2 eV (0.87 on average) were 58% off, and 86% had the right sign. So rev-vdW-DF2 missed our pass mark (0.2 eV and 25%, with differences under 50% off and 85% right in sign). RPBE met it. Trends between faces are barely tested. No measured case had a halogen, a precursor or a large ligand, or was on Mo or a silicide.", "In all 26 whole reactions that were checked against tabulated enthalpies (of metal halides, carbonyls and RuO₄), all four methods put the way from the gaseous precursor to the film too far uphill, by a mean 1.6 to 1.9 eV a molecule (47% to 57% of the mean size). Their spread doesn't show this error, and how it's shared among the steps is unknown.", "A random 162 steps were searched again on PET-MAD alone, about three times as hard and from another seed. In rev-vdW-DF2 its top was over 0.1 eV lower (about 14% of a typical barrier) in 24, and that much higher in 11. Only 10 of the lower ones were converged saddles that lead to the products, and those were at most 0.5 eV lower.", "As a test of the program alone, VASP made r²SCAN+rVV10 single points on the same structures for 1099 steps of smaller fragments without spin. Its barriers differed from our DFT code's by a mean 0.004 eV (0.6% of their mean size), and by at most 0.03."], "outcome": "The top is a saddle that was converged on DFT's forces, with a negative curvature along its mode. DFT relaxations from its two sides gave the structures before and after it. Those could stop at 0.05 eV/Å, so either may be a shelf and no true minimum.", "top_above_the_reactants_eV": {"rev-vdW-DF2": 0.67, "r²SCAN+rVV10": 0.71, "optB88-vdW": 0.68, "RPBE": 0.61, "range": "0.10 eV, 15% of their mean size (0.04 eV without RPBE)"}, "top_above_the_free_molecule_eV": {"rev-vdW-DF2": -1.34, "r²SCAN+rVV10": -1.56, "optB88-vdW": -1.46, "RPBE": -0.39, "range": "1.17 eV, 99% of their mean size (0.22 eV without RPBE)", "signs": "agree"}, "reaction_energy_eV": {"rev-vdW-DF2": 0.63, "r²SCAN+rVV10": 0.7, "optB88-vdW": 0.66, "RPBE": 0.54, "range": "0.16 eV, 25% of their mean size (0.07 eV without RPBE)", "signs": "agree"}, "rates": {"about": "By transition-state theory, at kT/h over the highest in free energy of the top and the two sides, with no tunnelling, diffusion or count of equivalent paths. Where two fragments meet, a constant is per site, and is to be multiplied by both coverages. The adsorbate's atoms vibrate harmonically on a rigid slab, with imaginary modes and those under 50 cm⁻¹ raised to that, which understates the entropy of what is loosely bound.", "°C": [200, 300, 400], "forward": {"rev-vdW-DF2_zero_point_change_to_the_top_eV": -0.03, "rev-vdW-DF2_prefactor_over_the_top_at_300_°C_per_s": "2.3e+13", "log10_rate_constant_per_s": {"rev-vdW-DF2": [6.4, 7.7, 8.6], "r²SCAN+rVV10": [6.0, 7.3, 8.2], "optB88-vdW": [6.3, 7.6, 8.5], "RPBE": [7.1, 8.2, 9.0], "range": [1.1, 0.9, 0.8], "range_without_RPBE": [0.4, 0.4, 0.4]}}, "backward": {"rev-vdW-DF2_zero_point_change_to_the_top_eV": 0.0, "rev-vdW-DF2_prefactor_over_the_top_at_300_°C_per_s": "1.6e+12", "log10_rate_constant_per_s": {"rev-vdW-DF2": [11.8, 11.8, 11.9], "r²SCAN+rVV10": [12.0, 12.1, 12.1], "optB88-vdW": [12.0, 12.0, 12.0], "RPBE": [11.5, 11.6, 11.7], "range": [0.5, 0.5, 0.4], "range_without_RPBE": [0.2, 0.3, 0.2]}}, "from_the_gas": {"about": "Of an ideal gas that is trapped at every collision, and then either leaves or takes this step, on 15 sites a nm².", "collisions_per_site_and_s_at_10_Pa": [7300.0, 6600.0, 6100.0], "log10_chance_per_collision": {"rev-vdW-DF2": [0.0, 0.0, 0.0], "r²SCAN+rVV10": [0.0, 0.0, 0.0], "optB88-vdW": [0.0, 0.0, 0.0], "RPBE": [-1.3, -1.9, -2.2], "range": [1.3, 1.9, 2.2], "range_without_RPBE": [0.0, 0.0, 0.0]}}}, "in_rev-vdW-DF2": {"apart": {"Al(CH3CH(CH2)CH3)F2*": "Al to 2 Al and 1 Rh; F to 1 Al (×2)", "Al(CH3CH(CH2)CH3)F*": "Al to 2 Al and 2 Rh; F to 1 Al", "F*": "F to 1 Al"}, "along_the_path": {"before": {"eV_against_the_top_on_the_structures_mesh": -0.6, "parting_Al1–F16_Å": 1.84, "bonded": "Al to 2 Al and 1 Rh; F to 1 Al (×2)"}, "top": {"eV_against_the_top_on_the_structures_mesh": 0.0, "parting_Al1–F16_Å": 3.29, "bonded": "Al to 2 Al and 2 Rh; F to 1 Al (×2)"}, "after": {"eV_against_the_top_on_the_structures_mesh": -0.02, "parting_Al1–F16_Å": 3.92, "bonded": "Al to 2 Al and 2 Rh; F to 1 Al (×2)"}}, "at_the_top": {"bonds_to_the_slab_Å": {"Al1–Rh(s)": [2.43, 2.92], "Al1–Al(s)": [2.77, 3.17], "F15–Al(s)": [1.91], "F16–Al(s)": [1.71]}, "own_bonds_Å": {"Al1–C2": 1.97, "C2–C5": 1.54, "C5–C7": 1.53, "C5–C11": 1.53, "Al1–F15": 1.83}, "bader_charge_e": -0.53, "bader_charges_e": {"Al1": 2.0, "C2": -0.69, "C5": 0.09, "C7": 0.02, "C11": 0.01, "F15": -0.95, "F16": -0.88}, "work_function_eV": {"clean": 5.05, "with_it": 4.97}, "d_band_centre_of_the_bonded_atoms_when_clean_eV": -1.61, "largest_move_of_a_slab_atom_Å": 0.31, "wavenumbers_cm-1": "42i 13 50 60 72 83 90 119 154 188 212 238 267 320 337 364 469 505 532 607 634 791 894 939 951 996 1004 1155 1165 1180 1292 1315 1345 1362 1384 1424 1433 1440 1450 2873 2889 2898 2907 2941 2966 2974 2999 3003", "structure_Å": "Al1 0.00 0.00 2.02; C2 -0.45 0.32 3.90; H3 0.00 1.29 4.17; H4 0.15 -0.44 4.44; C5 -1.91 0.26 4.36; H6 -1.93 0.41 5.46; C7 -2.53 -1.11 4.07; H8 -1.94 -1.92 4.52; H9 -3.56 -1.17 4.45; H10 -2.56 -1.30 2.98; C11 -2.74 1.39 3.74; H12 -2.30 2.38 3.93; H13 -2.83 1.26 2.65; H14 -3.77 1.39 4.14; F15 1.72 -0.61 2.01; F16 0.29 -3.27 1.98; Al(s) -1.68 1.75 -0.03; Al(s) 1.89 -0.71 0.12; Rh(s) 0.91 1.73 -0.15; Rh(s) -0.79 -0.66 -0.19; Al(s) 0.04 -3.07 0.30"}}, "notes": ["No barrier was sought between the gas and its adsorbed state."], "run_times": ["a search for a fragment's poses with the learned potential PET-MAD (80 atoms): 499 s on 16 vCPUs (AMD EPYC).", "a search for a step's saddles with the learned potential PET-MAD (80 atoms): 498 s on 16 vCPUs (AMD EPYC).", "rev-vdW-DF2 search for a saddle and its ends in our DFT code, with the learned potential PET-MAD choosing the steps (80 atoms): 458 s on 16 vCPUs (AMD EPYC).", "rev-vdW-DF2 relaxation of a slab in our DFT code (64 atoms): 21 s on 16 vCPUs (AMD EPYC).", "rev-vdW-DF2 single point on a slab in our DFT code, with a search for lower electronic states, 3 runs (64 to 80 atoms): 12 to 280 s each on 16 vCPUs (AMD EPYC, Intel Xeon).", "r²SCAN+rVV10 single point on a slab in our DFT code, with a search for lower electronic states, 2 runs (64 to 80 atoms): 72 to 197 s each on 16 vCPUs (AMD EPYC, Intel Xeon).", "optB88-vdW single point on a slab in our DFT code, with a search for lower electronic states, 2 runs (64 to 80 atoms): 21 to 57 s each on 16 vCPUs (AMD EPYC, Intel Xeon).", "RPBE single point on a slab in our DFT code, with a search for lower electronic states, 2 runs (64 to 80 atoms): 18 to 33 s each on 16 vCPUs (AMD EPYC, Intel Xeon).", "searches for saddles and their ends with a learned potential, and not DFT (80 atoms): 26 s on one shared H100.", "rev-vdW-DF2 force constants of an adsorbate by finite differences in our DFT code, 3 runs (80 atoms): 309 to 1,021 s each on 16 vCPUs (AMD EPYC, Intel Xeon)."]}